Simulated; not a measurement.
{"formula": "LiInMo3O8", "space_group": "P3m1", "property": "point defect", "of": {"defect": "Tm on In's site"}, "method": {"name": "HSE06 supercell at one k-point, with the atoms held where r²SCAN left them after a search in PBEsol, and corrected for its size, with the 4f electrons of Tm held in the core, as many as Tm³⁺ has", "program": "VASP 6.6.1, with our DFT code for the band gap and the permittivities, and pydefect 0.10.1 for the correction", "known_error": "This sort of defect wasn't checked systematically, but donors' levels deeper than 0.1 eV were 0.3 eV from measured ones on average, and anion vacancies' 0.5 eV; any level at which the 4f shell of Tm gains or loses an electron is missing, and so is any charge that needs one."}, "notes": ["Charges from +2 to −2 were calculated, in a supercell of 78 atoms whose images lie 9.9 Å apart. There, at one mean-value k-point, away from Γ, VASP relaxed 15 defect structures with PBEsol, and then, with r²SCAN, the best at each charge that the defect held. A relaxation stops, often at its first step in the second functional, once it is predicted to gain under 4 meV more in the first or 8 meV in the second, and that gain is counted. One that runs out of steps may have up to 50 meV left. The size correction (after Kumagai and Oba) uses a static permittivity of 8.5 to 16.1 by axis.", "The 4f electrons of Tm are held in the core, so any band edge, level or trapping that they would bring is left out.", "An electron that might trap itself beside it wasn't sought. Only the nearest neighbours are listed, so longer bonds may be left out.", "In such a compound of Mo, HSE06's gap may be too wide as well as too narrow, and the levels' depths err with it.", "The remaining notes are on the crystal's structure and ground state.", "The gap in r²SCAN is typically 20 to 30% too narrow, by our tests."], "caution": "Some of these results are doubtful; see the notes after them.", "values": {"host_band_gap_eV": 2.68, "stable_charges": null, "transition_levels": [{"charges": "+1/0", "above_valence_band_eV": null, "below_conduction_band_eV": null}]}, "structure": {"cell": {"a": 5.737, "c": 5.02}, "sites": [["Li", "1a", 0, 0, 0], ["In", "1b", "1/3", "2/3", 0.0331], ["Mo", "3d", 0.813, 0.187, 0.555], ["O", "1a", 0, 0, 0.3604], ["O", "1c", "2/3", "1/3", 0.8352], ["O", "3d", 0.1587, 0.8413, 0.7795], ["O", "3d", 0.5007, 0.4993, 0.3174]], "relaxed_in": "r²SCAN", "starting_structure": "a calculated one from the Materials Project"}, "ground_state": {"method": "r²SCAN", "program": "our DFT code", "energy_above_hull_meV_per_atom": 0, "magnetic_order": "none"}, "notes_on_the_results": {"notes": ["VASP then ran HSE06 on two of the defect's structures and on the perfect cell, with the atoms held. Those are the states that were stable in r²SCAN or might become so, and the hybrid hasn't tested any other charge. The valence-band top is the perfect cell's highest level, moved by r²SCAN's step from its k-point to the true top, and the gap of 2.7 eV is HSE06's by our DFT code.", "The study in r²SCAN has these doubts. A hole traps itself beside it by 0.44 eV, and in the perfect crystal by 0.43 eV, so the defect hardly binds it, and the energy and levels at a charge of +1 aren't counted. The hybrid ran only on its structures, so a level beside a charge of +1 isn't settled here either.", "As the Fermi level rises through the gap, the defect's charge seems to go from +1 to 0. (+1/0) isn't settled, and came out 0.44 eV above the valence-band top and 2.24 eV below the conduction-band bottom. No negative state was found to be stable in the gap.", "Counting from the valence-band top, the study from r²SCAN's energies, in the same gap, has (+1/0) at 0.44 eV. That study's energy at a charge of +1 isn't plain r²SCAN's, whose self-interaction tends to spread a carrier. The trapped hole's energy is taken from its orbital, as calculated in the same structure without that carrier. Not all of that study's levels are settled.", "At a charge of 0, it has 6 O at 2.18 to 2.23 Å, where In had 6 O at 2.15 to 2.19 Å. At a charge of +1, with one unpaired electron and 81% of the atoms' spin on two Mo, it has 6 O at 2.19 to 2.22 Å, where In had 6 O at 2.15 to 2.19 Å.", "With self-interaction taken out, the study in r²SCAN traps a hole 0.44 eV from the valence-band top, at a charge of +1. Methods can differ by half an eV or more on such a carrier, even on one structure."]}, "run_times": {"this_property": ["Our DFT code, r²SCAN single point (13 atoms, 80 k-points): 7 s on 4 vCPUs (Intel Xeon).", "Our DFT code, HSE06 single point with band energies (13 atoms, 80 k-points, bands at 2 k-points): 38 s on 16 vCPUs (Intel Xeon).", "Our DFT code, r²SCAN single point with band energies (13 atoms, 150 k-points, bands at 4 k-points): 11 s on 4 vCPUs (Intel Xeon).", "Our DFT code, r²SCAN DFPT Γ-point phonons, permittivity and Born charges with their ground state (13 atoms, 150 k-points, further k-points of its own for the field's response): 49 s on 16 vCPUs (Intel Xeon).", "pydefect, finite-size charge corrections, 16 runs: 2 to 4 s each on 4 vCPUs, summing to 37 s.", "Its runs, timed or not, include those on the perfect crystal, and the semilocal search for the defect's structures."]}}